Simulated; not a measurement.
{"formula": "LaZnSbO", "space_group": "P4/nmm", "property": "point defect", "of": {"defect": "Sb vacancy"}, "method": {"name": "HSE06 supercell at one k-point, with the atoms held where r²SCAN left them after a search in PBEsol, and corrected for its size", "program": "VASP 6.6.1, with our DFT code for the band gap and the permittivities, and pydefect 0.10.1 for the correction", "known_error": "Seven anion vacancies' levels were 0.5 eV from measured ones on average."}, "notes": ["Charges from +3 to −3 were calculated, in a supercell of 48 atoms whose images lie 9.5 Å apart. There, at one mean-value k-point, away from Γ, VASP relaxed 25 defect structures with PBEsol, and then, with r²SCAN, the best at each charge that the defect held. A relaxation stops, often at its first step in the second functional, once it is predicted to gain under 4 meV more in the first or 8 meV in the second, and that gain is counted. One that runs out of steps may have up to 50 meV left. The size correction (after Kumagai and Oba) uses a static permittivity of 24 to 26 by axis, from our DFT code's perturbation theory with r²SCAN. That functional gives this crystal a direct gap of only 0.20 eV, so the permittivity is a rough one, from a coarse k-mesh that avoids the points of high symmetry.", "The remaining notes are on the crystal's structure and ground state.", "With spin–orbit coupling a gap in r²SCAN is usually too narrow, so it needn't be nearer the real one than the gap without."], "caution": "Some of these results are doubtful; see the notes after them.", "structure": {"origin_choice": 2, "cell": {"a": 4.228, "c": 9.602}, "sites": [["La", "2c", 0.25, 0.25, 0.3796], ["Zn", "2a", 0.75, 0.25, 0], ["Sb", "2c", 0.25, 0.25, 0.8226], ["O", "2b", 0.75, 0.25, 0.5]], "relaxed_in": "r²SCAN", "starting_structure": "a calculated one from the Materials Project"}, "values": {"host_band_gap_eV": 0.58, "stable_charges": [1, 0], "transition_levels": [{"charges": "+1/0", "above_valence_band_eV": null, "below_conduction_band_eV": null}]}, "ground_state": {"method": "r²SCAN", "program": "our DFT code", "energy_above_hull_meV_per_atom": 0, "magnetic_order": "none"}, "notes_on_the_results": {"notes": ["VASP then ran HSE06 on five of the defect's structures and on the perfect cell, with the atoms held. Those are the states that were stable in r²SCAN or might become so, and the hybrid hasn't tested any other charge. The valence-band top is the perfect cell's highest level, moved by r²SCAN's step from its k-point to the true top, and the gap of 0.6 eV is HSE06's by our DFT code. Spin–orbit coupling is left out, and may narrow that gap by up to a few tenths of an eV.", "A carrier that is widely spread in r²SCAN isn't shown to be localised in the hybrid. In so small a cell its exchange with itself and the size correction then make its level too deep, so that isn't settled.", "As the Fermi level rises through the gap, the defect's charge goes from +1 to 0. (+1/0) isn't settled, and came out 0.56 eV above the valence-band top and 0.02 eV below the conduction-band bottom. No negative state was found to be stable in the gap (though the crossing (0/−1) lies only 0.09 eV inside the conduction band).", "Counting from the valence-band top, the study from r²SCAN's energies, in the same gap, has (+1/−1) at 0.47 eV.", "At a charge of +1, its 4 nearest Zn (at first 2.71 Å away) move about 0.35 Å inwards. At a charge of 0, with one unpaired electron and 36% of the atoms' spin on two Zn, its 4 nearest Zn (at first 2.71 Å away) move about 0.5 Å inwards.", "The remaining notes are on the crystal's structure and ground state.", "In r²SCAN, a gap as narrow as this crystal's is often half the real one, or less."]}, "run_times": {"this_property": ["Our DFT code, r²SCAN single point (8 atoms, 64 k-points): 8 s on 4 vCPUs (Intel Xeon).", "Our DFT code, HSE06 single point (8 atoms, 147 k-points): 2.0 min on 16 vCPUs (Intel Xeon).", "Our DFT code, HSE06 single point with band energies, 5 runs (8 atoms, 147 k-points): from 2.5 min (bands at 5 k-points) to 4.9 min (bands at 9 k-points) on 16 vCPUs (Intel Xeon), summing to 19 min.", "Our DFT code, r²SCAN single point with band energies (8 atoms, 147 k-points, bands at 4 k-points): 11 s on 4 vCPUs (Intel Xeon).", "Our DFT code, r²SCAN DFPT permittivity and Born charges with their ground state (8 atoms, 75 k-points): 5.6 min on 4 vCPUs (Intel Xeon).", "Our DFT code, r²SCAN DFPT Γ-point phonons with their ground state (8 atoms, 75 k-points): 6.2 min on 16 vCPUs (Intel Xeon).", "pydefect, finite-size charge corrections, 32 runs: 2 to 3 s each on 4 vCPUs (AMD EPYC), summing to 80 s.", "Its runs, timed or not, include those on the perfect crystal, and the semilocal search for the defect's structures."]}}